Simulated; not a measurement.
{"formula": "CaLa2Co4Ga2", "space_group": "C2/m", "property": "relaxed structure and formation energy", "method": {"name": "r²SCAN", "program": "dft", "known_error": "On magnetic metals in our tests, it missed measured formation enthalpies by 0.08 eV per atom and volumes by 2% on average. Its competing phases and elements may have used any of our builds. Put on one zero, their energies agreed within 0.13 meV per atom in nine of ten, but about one magnetic run in fifty ended in another state."}, "notes": ["A learned potential took the relaxation's first steps, and DFT finished it. No distortion of lower symmetry was looked for, except any that an order of spins or orbitals brings, so the crystal may be unstable against one.", "The hull is built from a list of measured and predicted phases of these elements, in the same method. Most of those were relaxed by a learned potential and then loosely by DFT, which in a few left the potential's cell as it was.", "In our tests the cohesive energies of 22 transition metals missed by 0.4 eV per atom on average, and a compound carries its elements' errors in proportion.", "The states at the Fermi level are averaged over about 0.1 eV.", "A label such as Co1 counts that element's sites, in the structure's order.", "Our list of phases has no other structure of this formula, so none was compared.", "r²SCAN puts the magnetic metals Cr, Fe and Co too low in energy beside many of their compounds, so one that has been made can seem unstable, most of all where that element is among its competing phases. In our tests, the formation energies of CoSb, Co₂P, Zr₂Co, HfCo₂, FeGe, FeSi and Cr₃Si lay about 0.1 to 0.2 eV per atom above measured ones, but those of Pt's alloys with Cr or Fe (CrPt₃, FePt, FePt₃ and Fe₃Pt) lay about as far below.", "r²SCAN can give a metal moments that are too large, or that the real one lacks, and can choose the wrong order."], "structure": {"cell": {"a": 10.548, "b": 4.243, "c": 8.416, "beta": 107.89}, "sites": [["Ca", "2a", 0, 0, 0], ["La", "4i", 0.3863, 0, 0.6278], ["Co", "4i", 0.0878, 0, 0.6281], ["Co", "4i", 0.2381, 0, 0.9221], ["Ga", "4i", 0.305, 0, 0.2268]], "relaxed_in": "r²SCAN", "before_relaxation": {"source": "a calculated one from the Open Quantum Materials Database", "space_group": "C2/m", "cell": {"a": 10.431, "b": 4.113, "c": 8.248, "beta": 100.19}, "sites": [["Ca", "2a", 0, 0, 0], ["La", "4i", 0.3782, 0, 0.627], ["Co", "4i", 0.0863, 0, 0.6352], ["Co", "4i", 0.2483, 0, 0.9215], ["Ga", "4i", 0.3237, 0, 0.22]]}}, "values": {"formation_energy_eV_per_atom": -0.211, "energy_above_hull_meV_per_atom": 115, "cohesive_energy_eV_per_atom": 4.05, "band_gap_eV": 0.0, "states_at_fermi_level_per_eV_per_atom": 0.44, "unenhanced_sommerfeld_coefficient_mJ_per_K2_per_mol_of_atoms": 1.03, "density_g_per_cm3": 6.42, "volume_Å3_per_atom": 19.91, "magnetic_order": "ferromagnetic", "kind_of_order_is_decided_in_this_method": true, "net_moment_μB_per_formula_unit": 5.31, "dimensions_of_bonding": 3, "is_polar": false, "nearest_neighbours_Å": {"Co–Co": 2.37, "Co–Ga": 2.43, "Ca–Co": 2.78, "La–Co": 3.0}, "neighbours": {"Ca": "8 Co (2 at 2.78, 4 at 3.38 and 2 at 3.53 Å, the nearest two 180° apart), 2 Ga at 3.20 Å and 4 La at 3.67 Å", "La": "6 Co at 3.00 to 3.31 Å, 4 Ga (1 at 3.11, 1 at 3.22 and 2 at 3.40 Å), 2 Ca at 3.67 Å and 3 La (1 at 3.68 and 2 at 3.69 Å)", "Co1": "2 Co at 2.37 and 2.50 Å, 2 Ga at 2.53 Å, 5 La (2 at 3.00, 2 at 3.09 and 1 at 3.15 Å) and 1 Ca at 3.53 Å", "Co2": "3 Ga (2 at 2.43 and 1 at 2.44 Å), 3 Co (2 at 2.47 and 1 at 2.50 Å), 3 Ca (1 at 2.78 and 2 at 3.38 Å) and 1 La at 3.31 Å", "Ga": "5 Co (2 at 2.43, 1 at 2.44 and 2 at 2.53 Å), 4 La (1 at 3.11, 1 at 3.22 and 2 at 3.40 Å) and 1 Ca at 3.20 Å"}, "lowest_mixture_of_other_formulas": [{"formula": "Co", "share_of_atoms": 0.444}, {"formula": "CaLaGa", "space_group": "P6_3/mmc", "share_of_atoms": 0.333, "formation_energy_eV_per_atom": -0.516, "structure_is_from": "Alexandria"}, {"formula": "LaGa", "space_group": "Cmcm", "share_of_atoms": 0.222, "formation_energy_eV_per_atom": -0.69, "structure_is_from": "the Materials Project"}], "energy_above_that_mixture_meV_per_atom": 115}, "notes_on_the_results": {"notes": ["The formation energy is relative to fcc Ca, double hcp La, ferromagnetic fcc Co (lower in r²SCAN than its usual form) and α-Ga."]}, "run_times": {"relaxation_and_ground_state": ["The learned potential PET-OMat, first guess at the structure, which DFT may not use (9 atoms): 11 s on 4 vCPUs (AMD EPYC).", "r²SCAN single point, 2 runs (9 atoms): 21 s (200 k-points, light settings) and 30 s (60 k-points, spin-polarised) on 4 vCPUs (Intel Xeon).", "r²SCAN single point, 35 runs (spin-polarised): from 6 s (9 atoms, 200 k-points, light settings) to 59 s (18 atoms, 120 k-points, light settings) on 16 vCPUs, summing to 16 min.", "r²SCAN relaxation, 6 runs (spin-polarised): from 27 s (9 atoms, 240 k-points, 3 steps) to 2.0 min (36 atoms, 60 k-points, 7 steps) on 16 vCPUs (Intel Xeon), summing to 7.5 min.", "r²SCAN single point, 2 runs (9 atoms, 200 k-points, spin-polarised, light settings): 97 s to 3.7 min each on 16 vCPUs (Intel Xeon).", "r²SCAN single point with band energies (9 atoms, 576 k-points, bands at 369 k-points, spin-polarised): 80 s on 16 vCPUs (Intel Xeon).", "Together these used 8.1 vCPU-hours."]}}